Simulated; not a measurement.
{"formula": "HfCoPdAl", "space_group": "F-43m", "property": "Bader charges", "method": {"name": "r²SCAN, with Bader's analysis of the density", "program": "our DFT code", "known_error": "In our tests on over 100 crystals, our DFT code's and VASP's mean charges of an element differed by 0.01 e in the median, and by about 0.3 e at most, in perchlorates, where our DFT code's match a calculation with all the electrons."}, "notes": ["A Bader charge is not an oxidation state: in a salt it's usually smaller, and in an alloy it also counts how the atoms share the space.", "Our own script averages the atoms' charges, and gives any maximum of the density on a bond between two like atoms of a non-metal or metalloid to those atoms.", "Electrons between the atoms, as in an electride, count as an atom's unless the density has a maximum there.", "The values leave out spin–orbit coupling.", "The remaining notes are on the crystal's structure and ground state.", "r²SCAN puts the magnetic metals Cr, Fe and Co too low in energy beside many of their compounds, so one that has been made can seem unstable, most of all where that element is among its competing phases.", "r²SCAN can give a metal moments that are too large, or that the real one lacks, and can choose the wrong order."], "caution": "The crystal's structure or ground state is in some doubt; see the notes after the results.", "values": {"mean_charges_e": {"Hf": 1.6, "Co": -0.93, "Pd": -1.91, "Al": 1.23}, "mean_basin_volumes_Å3": {"Hf": 12.9, "Co": 16.5, "Pd": 22.0, "Al": 9.4}}, "structure": {"cell": {"a": 6.246}, "sites": [["Hf", "4a", 0, 0, 0], ["Co", "4c", 0.25, 0.25, 0.25], ["Pd", "4d", 0.75, 0.75, 0.75], ["Al", "4b", 0.5, 0.5, 0.5]], "relaxed_in": "r²SCAN", "starting_structure": "a calculated one from the Open Quantum Materials Database"}, "ground_state": {"method": "r²SCAN", "program": "our DFT code", "energy_above_hull_meV_per_atom": 33, "magnetic_order": "antiferromagnetic"}, "notes_on_the_results": {"notes": ["The remaining notes are on the crystal's structure and ground state.", "In its magnetic order, a distortion strains the crystal by up to 1.7%, which is averaged out in the structure that is given."]}, "run_times": {"this_property": ["Our DFT code, r²SCAN single point with Bader charges (16 atoms, 864 k-points, spin-polarised): 77 s on 16 vCPUs (AMD EPYC)."]}}